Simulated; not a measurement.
{"formula": "La3IrIn", "space_group": "P2_1/m", "property": "electric field gradients and quadrupole couplings", "method": {"name": "r²SCAN", "program": "dft", "known_error": "These runs use's own PAW data, which differ from the ground state's."}, "notes": ["The gradients are for atoms at rest. Vzz is the tensor's principal value of largest size. A coupling is the size of eQVzz/h, for the isotope's tabulated quadrupole moment Q (Stone, IAEA, INDC(NDS)-0833, 2021). A site's number counts its element's sites in the structure's order.", "Spin–orbit coupling is left out, which can move the gradients at and beside Ir and In. In our tests it moved some heavy elements' by next to nothing, and Bi's in Bi₂Se₃ by over half."], "caution": "Some of these results are doubtful; see the notes after them.", "structure": {"cell": {"a": 5.977, "b": 7.6, "c": 7.299, "beta": 109.55}, "sites": [["La", "2e", 0.1401, 0.25, 0.139], ["La", "4f", 0.3185, 0.018, 0.7148], ["Ir", "2e", 0.6181, 0.25, 0.0122], ["In", "2e", 0.7972, 0.25, 0.6856]], "relaxed_in": "r²SCAN", "starting_structure": "a calculated one from the Open Quantum Materials Database"}, "values": {"sites": {"La1": {"Vzz_1e21_V_per_m2": -5.02, "asymmetry": 0.73, "isotope": "139La", "quadrupole_coupling_size_MHz": 25.0, "highest_NQR_line_MHz": 5.05}, "La2": {"Vzz_1e21_V_per_m2": 6.94, "asymmetry": 0.89, "isotope": "139La", "quadrupole_coupling_size_MHz": 34.6, "highest_NQR_line_MHz": 6.77}, "Ir": {"Vzz_1e21_V_per_m2": -40.7, "asymmetry": 0.14, "Vzz_axis": "at 62° to its shortest bond (to La)", "isotope": "191Ir", "quadrupole_coupling_size_MHz": 803, "highest_NQR_line_MHz": 403}, "In": {"Vzz_1e21_V_per_m2": -2.82, "asymmetry": 0.28, "isotope": "115In", "quadrupole_coupling_size_MHz": 52.7, "highest_NQR_line_MHz": 8.72}}}, "ground_state": {"method": "r²SCAN", "program": "dft", "energy_above_hull_meV_per_atom": 24, "magnetic_order": "none"}, "notes_on_the_results": {"notes": ["By Löwdin's projections in the DFT code, Ir's d orbitals hold 8.04 electrons, and dxy + dx²−y² − (dxz + dyz)/2 − dz² is +0.05, with z along the axis of Vzz. These counts move charge from anions to cations, so they compare only between sites with like neighbours, and to about 0.03 electron. A positive imbalance makes Vzz more positive, but uneven p orbitals, which aren't counted, often outweigh it.", "The gradient at Ir is less sure than the known error says.", "At La1, La2 and In, a coarser mesh of k-points may change the gradient by up to a quarter, or by 0.04 × 10²¹ V/m² where it is small.", "Where the asymmetry is near 1, Vzz's sign and axis say little.", "The remaining notes are on the crystal's structure and ground state.", "Another structure of this formula, one from OQMD in space group Cmmm, lies 14 meV per atom below the crystal."]}, "run_times": {"this_property": ["r²SCAN single point with electric field gradients (10 atoms, 1,320 k-points): 1.9 min on 16 vCPUs (Intel Xeon).", "r²SCAN single point with electric field gradients on a coarser k-mesh as a check (10 atoms, 630 k-points): 1.7 min on 4 vCPUs (Intel Xeon).", "r²SCAN single point (10 atoms, 280 k-points): 20 s on 16 vCPUs (Intel Xeon).", "Together these used 43 vCPU-minutes."]}}